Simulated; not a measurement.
{"formula": "Ba5Sb2O10", "space_group": "Cmc2_1", "property": "piezoelectric response", "method": {"name": "r²SCAN, from the Berry phases and stresses of strained cells, the Born charges and the vibrations at Γ, at 0 K", "program": "dft", "known_error": "In our tests of r²SCAN on three crystals like wurtzite, d₃₃ was 2 to 20% from the measured one, and a soft crystal's coefficients, or those whose electrons' and atoms' parts largely cancel, can be much further off."}, "notes": ["The values leave out spin–orbit coupling.", "The remaining notes are on the crystal's structure and ground state.", "The gap in r²SCAN is typically 20 to 30% too narrow, by our tests."], "caution": "Some of these results are doubtful; see the notes after them.", "structure": {"cell": {"a": 6.085, "b": 10.578, "c": 18.121}, "sites": [["Ba", "4a", 0, 0.0019, 0], ["Ba", "4a", 0, 0.0066, 0.2619], ["Ba", "4a", 0, 0.3175, 0.1107], ["Ba", "4a", 0, 0.3294, 0.8813], ["Ba", "4a", 0, 0.3406, 0.6514], ["Sb", "4a", 0, 0.3304, 0.4596], ["Sb", "4a", 0, 0.3422, 0.3015], ["O", "4a", 0, 0.0682, 0.1305], ["O", "4a", 0, 0.1937, 0.3743], ["O", "4a", 0, 0.4806, 0.5205], ["O", "4a", 0, 0.4933, 0.7548], ["O", "8b", 0.2154, 0.4075, 0.3836], ["O", "8b", 0.2323, 0.2403, 0.5099], ["O", "8b", 0.2423, 0.2755, 0.2444]], "relaxed_in": "r²SCAN", "starting_structure": "a guess, made by putting other elements into another crystal's structure, and relaxing or resizing it with learned potentials"}, "values": {"largest_longitudinal_e_C_per_m2": null, "largest_longitudinal_d_pC_per_N": null, "largest_shear_d_pC_per_N": null, "size_of_hydrostatic_d_pC_per_N": null, "largest_longitudinal_g_mV_m_per_N": null, "largest_thickness_coupling_k2_percent": null, "largest_shear_thickness_coupling_k2_percent": null, "largest_clamped_film_e31f_C_per_m2": null, "largest_harvesting_figure_GPa": null, "e_C_per_m2": null, "d_pC_per_N": null}, "ground_state": {"method": "r²SCAN", "program": "dft", "energy_above_hull_meV_per_atom": 0, "magnetic_order": "none"}, "notes_on_the_results": {"notes": ["No reliable coefficients were found. A vibration at Γ is imaginary, at 64i cm⁻¹, so in r²SCAN the crystal would distort, unless zero-point motion or heat holds it. The response to a strain is given only at a minimum. That vibration's kinetic energy is 59% O and 39% Ba. Moving the atoms along the vibration at 64i cm⁻¹ would lower the space group to P2_1."]}, "run_times": {"this_property": ["r²SCAN DFPT Γ-point phonons, permittivity and Born charges with their ground state (34 atoms, 24 k-points, further k-points of its own for the field's response): 3.9 min on 16 vCPUs (Intel Xeon)."]}}